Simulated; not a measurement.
{"formula": "LuAlCO", "space_group": "P6_3mc", "property": "spin–orbit splittings at the band edges", "method": {"name": "r²SCAN with spin–orbit coupling", "program": "dft", "known_error": "In our tests on 11 semiconductors with no atom heavier than tellurium, r²SCAN's split-off energies were typically 5% under the measured ones (in Carrier and Wei, arXiv:cond-mat/0403409), while its gaps are usually too narrow, and its spin splittings have had only one test against measurement (Sakano et al., arXiv:1205.3005)."}, "notes": ["The bands, and so the gap, were made self-consistent with spin–orbit coupling, with no atom moved.", "r²SCAN puts lutetium's filled 4f level too high, so it may form the valence top here or mix into it, where a real crystal's doesn't.", "The remaining notes are on the crystal's structure and ground state.", "The gap in r²SCAN is typically 20 to 30% too narrow, by our tests."], "structure": {"cell": {"a": 3.362, "c": 10.378}, "sites": [["Lu", "2b", "1/3", "2/3", 0], ["Al", "2a", 0, 0, 0.218], ["C", "2b", "1/3", "2/3", 0.6444], ["O", "2a", 0, 0, 0.3914]], "relaxed_in": "r²SCAN", "starting_structure": "a calculated one, made by putting other elements into a structure from the Materials Project or the Crystallography Open Database and relaxing it with the learned potential PET-OMat"}, "values": {"r²SCAN_gap_without_the_coupling_eV": 1.71, "r²SCAN_gap_with_the_coupling_eV": 1.69, "valence_top_at": "Γ", "conduction_bottom_at": "M", "valence_spin_splitting_meV": 0, "valence_spin_splitting_coefficient_α_eV_Å": 0.09, "conduction_spin_splitting_meV": 0, "conduction_spin_splitting_coefficient_α_eV_Å": 0.1}, "ground_state": {"method": "r²SCAN", "program": "dft", "energy_above_hull_meV_per_atom": 0, "magnetic_order": "none"}, "notes_on_the_results": {"notes": ["Without the coupling, neither edge is a threefold level that lies clear of the other bands, so no split-off energy is given.", "Spins at the valence edge: the band's two branches lie within 1 meV of each other. Near Γ they part by 2αk, with a linear coefficient α of 0.09 eV Å across [0 0 1] and next to nothing along it. The two branches carry next to no spin. What they have is about 2% of a full spin, and its share on one axis, 50%, doesn't count.", "Spins at the conduction edge: the band's two branches lie within 1 meV of each other. Near M they part by 2αk, with a linear coefficient α of 0.10 eV Å along [0 1 0] and next to nothing across it. The spins keep mostly to one axis, along [2 1 0]. Their component along it makes up 100% of their squared length, with each direction of k weighted by its splitting squared. The points that are equivalent to it, or nearly, have other axes, and over them all the share is 50%. Rashba's pattern makes up 54% of the spins' squared length, with the same weights."]}, "run_times": {"this_property": ["r²SCAN+SOC single point with band energies (8 atoms, 147 k-points, with a search for the band edges over many further k-points): 9 s on 16 vCPUs (AMD EPYC)."]}}